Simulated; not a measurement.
{"formula": "HgS", "space_group": "Pmmn", "property": "band gap", "method": {"name": "HSE06, without phonons or spin–orbit coupling, but for the values that name the coupling", "program": "dft", "known_error": "In our tests on 27 semiconductors to which it gave under 1 eV, HSE06 missed the measured gap by 0.2 eV on average."}, "notes": ["The change that spin–orbit coupling makes to the gap is from HSE06 made self-consistent with it."], "caution": "The crystal's structure or ground state is in some doubt; see the notes after the results.", "structure": {"origin_choice": 2, "cell": {"a": 4.221, "b": 12.604, "c": 5.672}, "sites": [["Hg", "2a", 0.25, 0.25, 0.0005], ["Hg", "4e", 0.25, 0.6094, 0.572], ["S", "2b", 0.25, 0.75, 0.2569], ["S", "4e", 0.25, 0.0692, 0.2108]], "relaxed_in": "r²SCAN+rVV10", "starting_structure": "a calculated one from the Alexandria database"}, "values": {"band_gap_eV": 0.9, "gap_type": "direct", "valence_top_at": "Γ", "conduction_bottom_at": "Γ", "least_direct_gap_eV": 0.9, "band_gap_with_spin_orbit_eV": 0.9, "least_direct_gap_with_spin_orbit_eV": 0.9}, "measured": ["Measured on HgS (P3221): band gap 2.0 eV.", "Measured on HgS (red HgS, P3121): band gap 2.1 eV.", "Measured on HgS (P3221): band gap 2.27 eV (roughly, an optical gap, at an unstated temperature).", "Measured on HgS (P3121): band gap 2.1 eV (red form)."], "ground_state": {"method": "r²SCAN+rVV10", "program": "dft", "energy_above_hull_meV_per_atom": 120, "band_gap_eV": 0.36, "band_gap_with_spin_orbit_eV": 0.35, "magnetic_order": "none"}, "notes_on_the_results": {"notes": ["The coupling changes the ground state's gap by at most a third, and on average narrows its direct gaps by under a third of the least one, so the bands are taken not to be inverted by it.", "The remaining notes are on the crystal's structure and ground state.", "The crystal's relaxation moved far from the starting structure.", "The crystal lies 120 meV per atom above another structure of this formula, a measured one (COD 9012082) in space group P3_221."]}, "run_times": {"this_property": ["HSE06 single point (12 atoms, 64 k-points): 21 s on 16 vCPUs (AMD EPYC).", "HSE06 single point with band energies, 2 runs (12 atoms, bands at 1 k-point): 14 s (18 k-points) and 18 s (30 k-points) on 16 vCPUs (AMD EPYC).", "HSE06+SOC single point (12 atoms, 30 k-points): 1.9 min on 16 vCPUs (AMD EPYC).", "Together these used 45 vCPU-minutes."]}}